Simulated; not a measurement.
{"title": "Se (adatom) + Si (top layer) → Se (top layer) + Si (adatom), on Si₀.₅Ge₀.₅(001)-2×1, strained to the lattice of Si (−2.0%), with its path", "sort": "an adatom's exchange into the top layer", "process": "epitaxy on Si₀.₅Ge₀.₅ from the vapour, or its doping, pretreatment or contamination", "equation": "Se (adatom) + Si (top layer) → Se (top layer) + Si (adatom)", "surface": "Si₀.₅Ge₀.₅(001)-2×1, strained to the lattice of Si (−2.0%): rows of dimers, eight to a cell. It is clean. Before the step it holds one adatom, in the lowest place that was found outside the top layer. The displaced atom ends wherever the lowest path that was found leaves it, which needn't be its own lowest place.", "series": [{"series": "an adatom's exchange into the top layer, as the dopant changes (crystal: Si₀.₅Ge₀.₅; face: (001)-2×1; cover: none; strain: that of growth on Si)", "what_changes": "the dopant", "here": "Se"}, {"series": "an adatom's exchange into the top layer, as the crystal changes (dopant: Se; face: (001)-2×1; cover: none; strain: that of growth on Si)", "what_changes": "the crystal", "here": "Si₀.₅Ge₀.₅"}], "method": {"slab": "The slab has 7 atomic layers, and was built, before its strain, at the weighted mean of the r²SCAN+rVV10 lattice constants of Si and Ge. Its atoms are in one fixed random arrangement, apart from the site's, and other arrangements would give other values. Its lowest two layers are held, as is the underside's ending of H. The top's reconstruction and cover were chosen, and weren't tested against others. For this record DFT relaxed all but the 64 held atoms of the slab's 145 (Ge₅₅Si₅₇H₃₂Se), in a periodic cell of 15.37 by 15.37 Å at 90° (2.36 nm²) that is 25 Å high.", "dft": "Plane-wave PAW DFT in our DFT code, with a cutoff of 510 eV (around which the plane waves fade out), the single k-point (0.25, 0.25), Gaussian smearing of 0.02 eV and a dipole correction. Structures were converged on r²SCAN+rVV10's own forces, to 0.03 eV/Å unless a doubt says otherwise, by our optimiser, in which a learned potential only chooses the next point. Each energy is then a single point with a search for lower electronic states, magnetic ones included. The values in HSE06-D3(BJ), rev-vdW-DF2 and RPBE are such single points on r²SCAN+rVV10's structures, and not those methods' own minima or saddles. RPBE has no dispersion term, so can put a state that dispersion binds, as it does a large adsorbed molecule, far too high.", "search": "Paths were searched with the potential PET-MAD (PET-MAD-S 1.6, learned from r²SCAN without spin), with D3(BJ) added. It relaxed 32 chains of images to 8 given ends, and found 31 paths, repeats included. 3 of the lowest paths were then tried in DFT. The record gives one that runs downhill from the gas if there is one, and otherwise the lowest, preferring those without side reactions. Each saddle has a negative curvature in DFT, and was followed down on both sides. A lower path, or another reaction altogether, may exist.", "zero_point_terms": "They are harmonic, from the vibrations of 5 atoms at and around the reacting bonds, with all the others held. Each is for r²SCAN+rVV10's own states, and needn't suit a method whose value is between others. ", "warnings": "The optimiser's points go through the program's interface for dynamics, which can warn of a trajectory's energy whenever the search jumps to an unrelated structure. A real change of electronic state at a given structure shows against its single point, and is then listed as a doubt."}, "known_errors": ["This sort of step hasn't been checked against measurements. Where 17 of our saddles' energies from the gas were set against experiments, mostly for small molecules on silicon and metals, r²SCAN+rVV10 was off by 0.38 eV on average (70% of their mean size), and too low in 16. On the same structures the error was 0.30 eV (55%) in rev-vdW-DF2, 0.28 eV (51%) in RPBE.", "In 94 random steps of this kind, a second search with two to four times the tries found a path more than 0.1 eV lower, or one with no barrier, in 6, where barriers averaged 1.0 eV. Six slower ones hadn't ended, and neither search can find a mechanism that wasn't among its routes.", "On our structures, mostly of non-metals, VASP's single points repeated 133 of r²SCAN+rVV10's barriers to 0.008 eV on average (1% of their mean size), and 159 reaction energies to 0.012 eV (1%). A finer k-mesh moved such values by under 0.01 eV on average (under 1%), and by 0.17 eV at most.", "Energies are electronic ones, extrapolated to no smearing, with no zero-point, thermal or entropy terms and no spin–orbit coupling. They hold for this slab and coverage, and the slab's size wasn't varied for this case."], "reacting_bonds": {"site_and_mechanism": "the Se adatom takes a top Si atom's place, and pushes it out onto the surface"}, "outcome": "5 saddles were found on the path.", "values": [{"quantity": "barrier", "definition": "The energy of saddle 3 less that of the surface before the step. It's the path's largest rise from a minimum to a later saddle.", "eV": {"r²SCAN+rVV10": 1.74, "HSE06-D3(BJ)": 1.71, "rev-vdW-DF2": 1.48, "RPBE": 1.64}, "agreement": "The slab's 3 methods with dispersion span 0.26 eV, or 15% of r²SCAN+rVV10's value.", "zero_point_term_to_add_eV": {"r²SCAN+rVV10": -0.04}}, {"quantity": "reverse barrier", "definition": "The energy of saddle 3 less that of the path's end. It's the largest such rise on the way back from the path's end.", "eV": {"r²SCAN+rVV10": 1.33, "HSE06-D3(BJ)": 1.27, "rev-vdW-DF2": 1.21, "RPBE": 1.25}, "agreement": "The slab's 3 methods with dispersion span 0.12 eV, or 9% of r²SCAN+rVV10's value.", "zero_point_term_to_add_eV": {"r²SCAN+rVV10": -0.02}}, {"quantity": "reaction energy", "definition": "The energy of the path's end less that of the surface before the step. It's negative where the step releases energy. The product is the minimum in which this path ends, and may not be the lowest.", "eV": {"r²SCAN+rVV10": 0.41, "HSE06-D3(BJ)": 0.44, "rev-vdW-DF2": 0.27, "RPBE": 0.39}, "agreement": "The slab's 3 methods with dispersion agree on the sign, and span 0.17 eV, or 41% of r²SCAN+rVV10's value. RPBE, without dispersion, has the same sign as r²SCAN+rVV10.", "zero_point_term_to_add_eV": {"r²SCAN+rVV10": -0.02}}], "rate_constants": {"about": "log₁₀ of rates in s⁻¹ over one saddle at one site, by harmonic transition-state theory. Each takes its method's energies, and r²SCAN+rVV10's quantum vibrations of the atoms that the zero-point terms cover, with those under 50 cm⁻¹ raised to that. The spread is that of the methods with dispersion. It isn't the whole error, since tunnelling, other paths, anharmonic motion and the other atoms' entropy are left out. None is given where a barrier is too low for the theory, or from a molecule that the method binds by under 3kT. They haven't been checked against measurements, and aren't rates of growth or etching.", "tables": [{"of": "From the surface before the step over saddle 3. ", "rates": [{"celsius": 400, "log10_per_second": {"r²SCAN+rVV10": 0.0, "HSE06-D3(BJ)": 0.3, "rev-vdW-DF2": 2.0, "RPBE": 0.8}, "spread_in_decades": 2.0}, {"celsius": 600, "log10_per_second": {"r²SCAN+rVV10": 3.0, "HSE06-D3(BJ)": 3.2, "rev-vdW-DF2": 4.5, "RPBE": 3.6}, "spread_in_decades": 1.5}, {"celsius": 800, "log10_per_second": {"r²SCAN+rVV10": 4.9, "HSE06-D3(BJ)": 5.0, "rev-vdW-DF2": 6.1, "RPBE": 5.3}, "spread_in_decades": 1.2}, {"celsius": 1000, "log10_per_second": {"r²SCAN+rVV10": 6.2, "HSE06-D3(BJ)": 6.3, "rev-vdW-DF2": 7.2, "RPBE": 6.5}, "spread_in_decades": 1.0}]}, {"of": "Backwards from the path's end over saddle 3. ", "rates": [{"celsius": 400, "log10_per_second": {"r²SCAN+rVV10": 3.0, "HSE06-D3(BJ)": 3.4, "rev-vdW-DF2": 3.9, "RPBE": 3.6}, "spread_in_decades": 0.9}, {"celsius": 600, "log10_per_second": {"r²SCAN+rVV10": 5.3, "HSE06-D3(BJ)": 5.6, "rev-vdW-DF2": 6.0, "RPBE": 5.8}, "spread_in_decades": 0.7}, {"celsius": 800, "log10_per_second": {"r²SCAN+rVV10": 6.7, "HSE06-D3(BJ)": 7.0, "rev-vdW-DF2": 7.3, "RPBE": 7.1}, "spread_in_decades": 0.6}, {"celsius": 1000, "log10_per_second": {"r²SCAN+rVV10": 7.7, "HSE06-D3(BJ)": 7.9, "rev-vdW-DF2": 8.2, "RPBE": 8.0}, "spread_in_decades": 0.5}]}]}, "notes": ["Some of this surface's bare mixed dimers have Si up, as a row's tilts were started alternating. ", "HSE06-D3(BJ)'s values are less sure, since the program warned of the surface before the step, saddle 1, saddle 2, saddle 3, saddle 4, saddle 5 and the path's end (dispersion reference change).", "In rev-vdW-DF2 the atoms' moments differ much from r²SCAN+rVV10's in saddle 2."], "states": {"about": "All of these are r²SCAN+rVV10's, unless a key names another method. An atom's number is its place in the cell, and a bonded neighbour is any atom within about 1.3 times the sum of the covalent radii, which at a saddle can be a mere contact. Energies count from the surface before the step, with any arriving gas far away. An imaginary wavenumber is from DFT's curvature along a direction that the optimiser's model gave, so its size is a lower limit. Bader's charges are left out where their basins were doubtful, and on a slab with covalent bonds between like atoms, where their signs can mislead. Löwdin's are on another scale, and are too positive by the electrons that their orbitals miss, as their mean shows. Atoms' moments are Hirshfeld's. A slab's gap and edges are those of the whole thin slab at its k-points, surface states and underside included, so they aren't the material's own. Those points omit Γ, so they can overstate even the slab's gap, and serve only to compare states. The dipole is the whole cell's, and is positive where its positive end is on top.", "in_order": [{"state": "the surface before the step", "is": "a minimum", "energy_eV": 0.0, "bonded_neighbours_Å": {"Si10": "Si9 2.32, Si26 2.34, Se145 2.33, Ge22 2.38", "Se145": "Si9 2.30, Si10 2.33"}, "loewdin_charges_e": {"Si10": 0.2, "Se145": -0.17, "mean of all atoms": 0.04}, "gap_eV": {"r²SCAN+rVV10": 0.82, "HSE06-D3(BJ)": 1.2}, "band_edges_from_the_vacuum_eV": {"r²SCAN+rVV10": {"highest_filled": -5.3, "lowest_empty": -4.48}, "HSE06-D3(BJ)": {"highest_filled": -5.45, "lowest_empty": -4.25}}, "dipole_e_Å": -0.26}, {"state": "the path's start", "is": "a minimum", "energy_eV": 0.0}, {"state": "saddle 1", "is": "a saddle", "energy_eV": 1.42, "imaginary_wavenumber_per_cm": 166, "bonded_neighbours_Å": {"Si10": "Se145 2.16, Si26 2.35, Si9 2.45, Ge22 2.42", "Se145": "Si10 2.16"}, "loewdin_charges_e": {"Si10": 0.26, "Se145": -0.34, "mean of all atoms": 0.04}, "moments_muB": {"cell": 0.0, "Si9": -0.25, "Se145": 0.24}, "gap_eV": {"r²SCAN+rVV10": 0.16, "HSE06-D3(BJ)": 0.52}, "dipole_e_Å": -0.51, "other_bonds_since_the_reactants": "Si9–Se145 parted"}, {"state": "intermediate 1", "is": "a minimum", "energy_eV": 1.35, "other_bonds_since_the_reactants": "Si9–Se145 parted"}, {"state": "saddle 2", "is": "a saddle", "energy_eV": 1.45, "imaginary_wavenumber_per_cm": 124, "bonded_neighbours_Å": {"Si10": "Se145 2.21, Si26 2.32, Si9 2.38, Ge22 2.50", "Se145": "Si10 2.21, Ge22 2.81"}, "loewdin_charges_e": {"Si10": 0.28, "Se145": -0.21, "mean of all atoms": 0.04}, "moments_muB": {"cell": 0.0, "Si9": -0.44, "Se145": 0.28}, "gap_eV": {"r²SCAN+rVV10": 0.44, "HSE06-D3(BJ)": 0.72}, "dipole_e_Å": -0.32, "other_bonds_since_the_reactants": "Ge22–Se145 formed, and Si9–Se145 parted"}, {"state": "intermediate 2", "is": "a minimum", "energy_eV": 1.08, "other_bonds_since_the_reactants": "Ge22–Se145 formed, and Si9–Se145 parted"}, {"state": "saddle 3", "is": "a saddle", "energy_eV": 1.74, "imaginary_wavenumber_per_cm": 77, "bonded_neighbours_Å": {"Si10": "Si9 2.26, Si26 2.43, Si25 2.70, Se145 2.31", "Se145": "Si10 2.31, Si26 2.70, Ge22 2.46"}, "loewdin_charges_e": {"Si10": 0.25, "Se145": -0.06, "mean of all atoms": 0.04}, "gap_eV": {"r²SCAN+rVV10": 0.72, "HSE06-D3(BJ)": 1.06}, "dipole_e_Å": -0.23, "other_bonds_since_the_reactants": "Si10–Si25, Ge22–Se145 and Si26–Se145 formed, and Si9–Se145 and Si10–Ge22 parted"}, {"state": "intermediate 3", "is": "a minimum", "energy_eV": 1.46, "other_bonds_since_the_reactants": "Si10–Si13, Si10–Si25, Ge22–Se145 and Si26–Se145 formed, and Si9–Se145, Si10–Ge22 and Si10–Si26 parted"}, {"state": "saddle 4", "is": "a saddle", "energy_eV": 1.51, "imaginary_wavenumber_per_cm": 84, "bonded_neighbours_Å": {"Si10": "Si9 2.27, Si13 2.40, Si25 2.48", "Se145": "Si26 2.34, Ge22 2.50"}, "loewdin_charges_e": {"Si10": 0.24, "Se145": -0.14, "mean of all atoms": 0.04}, "gap_eV": {"r²SCAN+rVV10": 0.64, "HSE06-D3(BJ)": 0.97}, "dipole_e_Å": -0.23, "other_bonds_since_the_reactants": "Si10–Si13, Si10–Si25, Ge22–Se145 and Si26–Se145 formed, and Si9–Se145, Si10–Ge22, Si10–Si26 and Si10–Se145 parted"}, {"state": "intermediate 4", "is": "a minimum", "energy_eV": 1.38, "other_bonds_since_the_reactants": "Si10–Si13, Si10–Si25, Ge22–Se145 and Si26–Se145 formed, and Si9–Se145, Si10–Ge22, Si10–Si26 and Si10–Se145 parted"}, {"state": "saddle 5", "is": "a saddle", "energy_eV": 1.4, "imaginary_wavenumber_per_cm": 97, "bonded_neighbours_Å": {"Si10": "Si9 2.19, Si13 2.36, Si25 2.54", "Se145": "Si26 2.32, Ge22 2.41"}, "loewdin_charges_e": {"Si10": 0.15, "Se145": -0.21, "mean of all atoms": 0.04}, "gap_eV": {"r²SCAN+rVV10": 0.67, "HSE06-D3(BJ)": 1.04}, "dipole_e_Å": -0.23, "other_bonds_since_the_reactants": "Si10–Si13, Si10–Si25, Ge22–Se145 and Si26–Se145 formed, and Si9–Se145, Si10–Ge22, Si10–Si26 and Si10–Se145 parted"}, {"state": "the path's end", "is": "a minimum", "energy_eV": 0.41, "bonded_neighbours_Å": {"Si10": "Si9 2.33, Si13 2.36, Si25 2.42", "Se145": "Si26 2.43, Si9 2.47, Ge22 2.53"}, "loewdin_charges_e": {"Si10": 0.01, "Se145": -0.03, "mean of all atoms": 0.04}, "gap_eV": {"r²SCAN+rVV10": 0.84, "HSE06-D3(BJ)": 1.22}, "dipole_e_Å": -0.27, "other_bonds_since_the_reactants": "Si10–Si13, Si10–Si25, Ge22–Se145 and Si26–Se145 formed, and Si10–Ge22, Si10–Si26 and Si10–Se145 parted"}]}, "structures": {"about": "Positions in Å of the reacting groups and the atoms that hold them, with the vacuum along +z. The slab is periodic in its plane, so two bonded atoms may be printed a cell apart. The minima and saddles are r²SCAN+rVV10's.", "the path's start": "Si9 0.79 7.74 15.08; Si10 3.11 7.74 15.12; Si13 1.01 11.61 14.82; Ge22 3.74 5.65 14.20; Si25 0.08 9.66 13.97; Si26 3.69 9.75 14.07; Se145 1.89 7.82 17.10", "saddle 1": "Si9 0.95 7.71 15.05; Si10 3.38 7.79 15.38; Si13 1.05 11.57 14.78; Ge22 3.70 5.73 14.17; Si25 0.10 9.59 13.96; Si26 3.72 9.70 14.05; Se145 4.43 7.68 17.26", "saddle 2": "Si9 0.74 7.76 15.32; Si10 3.11 7.84 15.18; Si13 0.99 11.59 14.78; Ge22 3.78 5.62 14.25; Si25 0.11 9.59 13.96; Si26 3.67 9.76 13.99; Se145 4.71 7.07 16.48", "saddle 3": "Si9 -0.08 7.67 15.57; Si10 2.04 8.46 15.43; Si13 1.00 11.47 14.77; Ge22 3.79 5.52 14.10; Si25 -0.01 9.51 14.01; Si26 3.58 9.82 14.13; Se145 4.15 7.54 15.45", "saddle 4": "Si9 -0.68 7.77 15.26; Si10 0.84 9.21 16.14; Si13 0.96 11.37 15.11; Ge22 3.67 5.82 14.19; Si25 0.12 9.54 13.78; Si26 3.76 9.72 14.00; Se145 3.55 7.94 15.50", "saddle 5": "Si9 -0.27 7.79 15.28; Si10 0.21 9.64 16.34; Si13 0.86 11.48 15.00; Ge22 3.76 5.75 14.15; Si25 0.07 9.58 13.80; Si26 3.75 9.59 14.09; Se145 3.82 7.75 15.49", "the path's end": "Si9 0.78 7.88 15.26; Si10 -0.44 9.66 16.15; Si13 0.88 11.37 15.22; Ge22 3.71 5.64 14.07; Si25 0.04 9.61 13.78; Si26 3.69 9.75 14.01; Se145 3.25 7.77 15.34"}, "run_times": ["relaxations with the learned potential PET-MAD and D3(BJ), 5 runs (145 atoms): 63 to 729 s each on 8 vCPUs (AMD EPYC, Intel Xeon).", "r²SCAN+rVV10 relaxation in our DFT code, with the learned potential PET-MAD choosing the steps, 10 runs (145 atoms): 94 to 281 s each on 16 vCPUs (AMD EPYC, Intel Xeon).", "r²SCAN+rVV10 single point in our DFT code, with a search for lower electronic states, 30 runs (145 atoms): 127 to 1,658 s each on 16 vCPUs (AMD EPYC, AMD EPYC 9755, Intel Xeon, Intel Xeon 6975P-C).", "search for the step's paths with the learned potential PET-MAD and D3(BJ) (145 atoms): 8,565 s on 16 vCPUs (AMD EPYC).", "r²SCAN+rVV10 search for saddles and their ends in our DFT code, with the learned potential PET-MAD choosing the steps, 2 runs (145 atoms): 2,646 to 20,384 s each on 16 vCPUs (AMD EPYC, Intel Xeon).", "rev-vdW-DF2 single point in our DFT code, with a search for lower electronic states (145 atoms): 144 s on 16 vCPUs (Intel Xeon).", "RPBE single point in our DFT code, with a search for lower electronic states (145 atoms): 181 s on 16 vCPUs (Intel Xeon).", "HSE06-D3(BJ) single point in our DFT code, with a search for lower electronic states (145 atoms): 32 s on one H100.", "rev-vdW-DF2 single points on 6 structures in our DFT code, with a search for lower electronic states (145 atoms): 1,811 s on 16 vCPUs (AMD EPYC).", "RPBE single points on 6 structures in our DFT code, with a search for lower electronic states (145 atoms): 1,123 s on 16 vCPUs (AMD EPYC).", "HSE06-D3(BJ) single points on 6 structures in our DFT code, with a search for lower electronic states (145 atoms): 200 s on one H100.", "r²SCAN+rVV10 force constants by finite differences in our DFT code, 7 runs (145 atoms): 456 to 3,790 s each on 16 vCPUs (AMD EPYC, Intel Xeon)."]}